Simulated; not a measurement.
{"property": "adsorption energy", "adsorbate": "benzotriazole", "adsorbate_name": "benzotriazole", "adsorbate_formula": "C6H5N3", "surface": "α-cristobalite SiO₂(101) with 4.9 single silanols per nm²", "series": ["Adsorption of aromatic rings on α-cristobalite SiO₂(101) with 4.9 single silanols per nm², changing the ring", "Adsorption of benzotriazole on hydroxylated crystalline oxides, changing the oxide", "Adsorption of benzotriazole on hydroxylated SiO₂, changing its form and face", "Adsorption of benzotriazole on the metals, nitrides and oxides that meet in selective deposition, changing the surface"], "definition": "The energy of the slab with one adsorbate, less those of the relaxed clean slab and the free adsorbate, so that a negative one means binding. It has no zero-point, thermal or spin–orbit term.", "method": "Plane-wave PAW DFT, with a dipole correction and Gaussian smearing of 0.01 eV, extrapolated to none. r²SCAN+rVV10 relaxed the slabs at a cutoff of 570 eV with the Γ point. rev-vdW-DF2, RPBE-D3, HSE06-D3 and ωB97M-V are self-consistent single points on those structures, at 510 eV (570 for ωB97M-V). D3 is the dftd3 library's, with zero damping for RPBE and Becke–Johnson damping for HSE06. The free adsorbate is in a box, at Γ, relaxed from a conformer that the learned potential OrbMol chose. The DFT code's cutoffs are the middle of a smooth edge, and its single points have its search for lower electronic states. The slab's runs have no spin, and that with the adsorbate was tested for a magnetic state.", "slab": "The slab was cut from the bulk crystal, with two sheets of tetrahedra. Its lowest layers are held at the bulk's places, and their cut bonds are capped with H. Its top was annealed with the learned potential PET-MAD-S 1.6, and r²SCAN+rVV10 then chose among several forms. Its cell has 64 O, 32 Si and 16 H, and one adsorbate on one side, which is 0.61 per nm².", "search": "The learned potential PET-MAD with D3 and another learned potential proposed poses from 240 starts and 52 further moves. DFT took a few steps in 10 trials, and went on to relax 4. The search was for the whole molecule, and didn't look for its reactions, whose products may lie much lower. Starts were put in contact, so a barrier may lie between the gas and a structure here.", "known_errors": "Against 14 measured energies of small molecules on hydroxylated silica, r²SCAN+rVV10 failed our check. It missed them by 0.51 eV on average (95% of their mean), mostly binding too strongly, and changes between like cases by 0.30 eV (326%). The other methods' errors in the energies were 83% in rev-vdW-DF2, 78% in RPBE-D3, 101% in HSE06-D3 and 93% in ωB97M-V. All but one of those cases set a powder against the best site of a small patch of glass, which has deep hollows and strained Si. They leave out additions across a Si–O bond, by a rule made after the first results. On quartz, the one crystal, r²SCAN+rVV10's error was 5%. In 76 adsorptions of molecules on silicon and, less often, its oxide and nitride, mostly weak ones, the mean differences from our values corrected to CCSD(T) were 8% (0.05 eV) for r²SCAN+rVV10, 10% for rev-vdW-DF2, 12% for ωB97M-V, 15% for RPBE-D3 and 17% for HSE06-D3. In 70 random cases, two searches that were at least as thorough as this one differed by over 0.05 eV in five (by up to 1.2 eV, or about 50%), and in a sixth only one of them found a minimum with the molecule whole. So a lower structure is missed in a few per cent or more. In 25 cases, 1.3 to 2 times the area moved the energy by 0.02 eV on average (1%), and 0.19 at most. In 27 cases on nine crystalline faces, a slab half as thick again moved it by 0.01 eV on average (1%) and 0.08 at most, but on rutile TiO₂(110) the thickness moved it by up to 0.3 eV (12%).", "adsorption_energy_eV": {"r²SCAN+rVV10": -1.13, "rev-vdW-DF2": -1.09, "RPBE-D3": -0.97, "HSE06-D3": -1.18, "ωB97M-V": -1.08}, "agreement": "The 5 functionals agree on the sign. They span 0.21 eV, or 19% of r²SCAN+rVV10's value.", "log10_of_the_desorption_rate_per_s": {"about": "Only an estimate, which takes the binding energy for the barrier. Its prefactor of 1e16 per second is assumed, and could be off by two or three powers of ten. Each 0.1 eV of error in the energy is about another, and r²SCAN+rVV10 mostly binds too strongly, so the true rate is probably higher, and may lie outside the range. A reaction may come first.", "150 °C": {"r²SCAN+rVV10": 3, "range_over_the_functionals": [2, 4]}, "300 °C": {"r²SCAN+rVV10": 6, "range_over_the_functionals": [6, 7]}}, "in_r²SCAN+rVV10": {"geometry": {"about": "A bond here is a distance within 0.4 Å of the sum of two covalent radii, or 0.3 Å with H.", "binding": "No atom of it is within bonding distance of the surface. It donates 1 hydrogen bond and accepts 2 hydrogen bonds.", "hydrogen_bonds_ang": [{"surface O–H···N": 1.69}, {"adsorbate N–H···O": 1.76}, {"surface O–H···N": 1.98}], "height_of_its_lowest_N_over_the_outermost_O_ang": 1.21, "its_most_changed_bonds_free_and_adsorbed_ang": {"N–N": [[1.359, 1.335], [1.288, 1.299]], "N–H": [[1.005, 1.025]]}, "largest_move_in_the_slab_but_for_H_ang": {"O": 0.38}, "shortest_distance_to_its_periodic_images_ang": 7.77}, "parts_of_the_energy_eV": {"straining_the_slab": 0.32, "straining_the_adsorbate": 0.05, "joining_the_two_in_those_shapes": -1.5}, "rVV10's_term_within_the_whole_eV": -0.32, "bader_charges_e": {"net_on_the_adsorbate's_atoms": 0.06, "at_its_closest_bonds_before_and_after": {"adsorbate N (which had bonds to 1 C and 1 N)": [-0.53, -0.64], "adsorbate H (which had bonds to 1 N)": [0.45, 0.54], "surface O (which had bonds to 1 H and 1 Si)": [-1.46, -1.47], "surface H (which had bonds to 1 O)": [0.62, 0.64]}}, "dipole_of_the_free_adsorbate_debye": 4.06, "shift_of_the_vacuum_level_on_adsorption_eV": -0.34, "other_relaxed_structures": [{"binding": "No atom of it is within bonding distance of the surface. It accepts 2 hydrogen bonds.", "energy_from_the_same_zero_eV": -1.03}], "structure": {"about": "In Å, from the slab's nearest atom, with z along the outward normal.", "cell_ang": [[12.857, 0.0, 0.0], [-2.052, 12.692, 0.0], [0.0, 0.0, 29.0]], "adsorbate": ["C -1.58 -3.95 2.34", "C -0.58 -4.93 2.25", "C 0.70 -4.64 1.82", "C 0.94 -3.31 1.47", "N 2.02 -2.63 1.01", "N 1.72 -1.35 0.81", "N 0.49 -1.13 1.15", "C -0.06 -2.32 1.57", "C -1.35 -2.63 2.01", "H -2.57 -4.24 2.68", "H -0.82 -5.95 2.52", "H 1.47 -5.40 1.74", "H 2.91 -2.97 0.62", "H -2.12 -1.88 2.07"], "nearest_atoms_of_the_slab": ["H 0.00 0.00 0.00", "O 4.09 -3.12 -0.67", "H 2.97 -0.04 -0.01", "H 5.03 -2.96 -0.49", "O -0.07 0.49 -0.87", "O 3.68 0.56 -0.29", "Si 3.70 -3.63 -2.18", "H -1.69 -6.87 -0.34", "O 2.12 -3.91 -2.27", "O 0.71 -1.78 -2.17", "O -2.02 -5.97 -0.44", "Si -0.13 -0.39 -2.23", "O -0.42 -4.17 -1.71"]}}, "orbital_levels_from_the_vacuum_eV": {"about": "A thin slab's edges differ from a thick crystal's, and may be those of either face. An empty level within 1.2 eV of the vacuum is left out.", "r²SCAN+rVV10": {"clean_slab_over_the_whole_zone": {"highest_filled": -8.31, "lowest_empty": -1.59}, "free_adsorbate": {"highest_filled": -6.32, "lowest_empty": -2.14}, "with_the_adsorbate_on_the_mesh": {"highest_filled": -6.6, "lowest_empty": -2.58, "shares_of_those_on_the_adsorbate": [0.98, 0.97]}}, "HSE06": {"clean_slab_over_the_whole_zone": {"highest_filled": -9.17, "lowest_empty": -1.4}, "free_adsorbate": {"highest_filled": -6.76, "lowest_empty": -1.8}, "with_the_adsorbate_on_the_mesh": {"highest_filled": -7.02, "lowest_empty": -2.2, "shares_of_those_on_the_adsorbate": [0.99, 0.97]}}}, "runs_below": "They are those on the slab with its adsorbate, and any that ran out of memory. The references' had like inputs, and are left out with their warnings. The first steps were stopped after six on purpose, which the DFT code can call a failure.", "run_times": ["relaxations with a learned potential, and not DFT (126 atoms): 62 s on one shared H100.", "search for poses with the learned potential PET-MAD-S 1.6.0 and D3 (126 atoms): 1,656 s on 16 vCPUs (AMD EPYC).", "r²SCAN+rVV10 first steps from several poses in the DFT code, 3 runs (126 atoms): 130 to 348 s each on 8 vCPUs (AMD EPYC).", "r²SCAN+rVV10 relaxation, 4 runs (126 atoms): 32 to 269 s each on 8 vCPUs (AMD EPYC).", "r²SCAN+rVV10 single point, 2 runs (126 atoms): 157 to 249 s each on 8 vCPUs (AMD EPYC).", "rev-vdW-DF2 and RPBE single points (126 atoms): 32 s on 8 vCPUs (AMD EPYC).", "HSE06 single point (126 atoms): 16 s on one H100.", "ωB97M-V single point (126 atoms): 24 s on one H200."]}